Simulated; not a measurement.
{"formula": "Sr3DyRhO6", "space_group": "R-3c", "property": "electronic permittivity and Born charges", "method": {"name": "HSE06 perturbation theory, with the ions held, on the structure from r²SCAN", "program": "our DFT code", "known_error": "In our tests of HSE06 on 19 crystals without moments, the electronic permittivity was typically 2% from the measured one, and at worst 35% too low, but no tested crystal had 4f in the core."}, "notes": ["The indices and the reflectance, at normal incidence, hold well below the gap and above the vibrations, and the polarisability is by Clausius and Mossotti's relation. A single permittivity is a mean over directions, and the single index and the reflectance follow from the mean electronic permittivity. The principal indices are listed lowest first, and the birefringence is their spread.", "Tensors have x along a and y in the plane of a and b, and a Born tensor is that of the atom at its site's listed position, with a row for each direction of the field.", "The structure's stability wasn't tested in HSE06.", "The remaining notes are on the crystal's structure and ground state.", "Dy is calculated as trivalent, with its 4f electrons held in the core, so their moment and levels are left out. Its PAW file is pslibrary's, regenerated with an added f projector that was set by agreement with VASP.", "The gap in r²SCAN is usually too narrow, but the 4f levels that are left out, above all Pr's and Tb's, can really lie inside a wide gap, and make the real one narrower still."], "values": {"electronic_permittivity": 4.12, "refractive_index": 2.03, "principal_refractive_indices": [1.973, 1.973, 2.138], "birefringence": 0.165, "reflectance_below_the_gap": 0.115, "electronic_polarisability_Å3_per_formula_unit": 19.0, "electronic_permittivity_tensor": [[3.89, 0, 0], [0, 3.89, 0], [0, 0, 4.57]], "born_charges_e": [{"site": "Sr", "mean": 2.62, "tensor": [[2.66, 0, 0], [0, 2.88, 0.36], [0, 0.27, 2.33]]}, {"site": "Dy", "mean": 3.53, "tensor": [[2.29, 0, 0], [0, 2.29, 0], [0, 0, 6.0]]}, {"site": "Rh", "mean": 1.61, "tensor": [[1.45, -0.01, 0], [0.01, 1.45, 0], [0, 0, 1.92]]}, {"site": "O", "mean": -2.17, "tensor": [[-1.7, 0.42, -0.17], [0.34, -2.31, 0.34], [-0.21, 0.38, -2.48]]}]}, "structure": {"cell": {"a": 9.777, "c": 11.318}, "sites": [["Sr", "18e", 0.3695, 0, 0.25], ["Dy", "6a", 0, 0, 0.25], ["Rh", "6b", 0, 0, 0], ["O", "36f", 0.0224, 0.1789, 0.3876]], "relaxed_in": "r²SCAN", "starting_structure": "a calculated one from the Materials Project"}, "ground_state": {"method": "r²SCAN", "program": "our DFT code", "energy_above_hull_meV_per_atom": 0, "magnetic_order_without_4f_moments": "none"}, "run_times": {"this_property": ["Our DFT code, HSE06 single point (22 atoms, 3×3×3 k-mesh): 54 s on 16 vCPUs (AMD EPYC).", "Our DFT code, HSE06 DFPT permittivity and Born charges with their ground state (22 atoms, 3×3×3 k-mesh): 3.5 min on 32 vCPUs (AMD EPYC).", "Together these used 2.1 vCPU-hours."]}}